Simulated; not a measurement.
{"formula": "K4CdPd3O8", "space_group": "C2/m", "property": "spin–orbit splittings at the band edges", "method": {"name": "r²SCAN with spin–orbit coupling", "program": "dft", "known_error": "In our tests on 11 semiconductors with no atom heavier than tellurium, r²SCAN's split-off energies were typically 5% under the measured ones (in Carrier and Wei, arXiv:cond-mat/0403409), while its gaps are usually too narrow, and its spin splittings have had only one test against measurement (Sakano et al., arXiv:1205.3005)."}, "notes": ["The bands, and so the gap, were made self-consistent with spin–orbit coupling, with no atom moved.", "The crystal has an inversion, which with time reversal keeps every level twofold, so no band's spins are split.", "Coordinates of k are in the reciprocal axes of the conventional cell.", "The remaining notes are on the crystal's structure and ground state.", "The gap of an oxide of Zn, Cd, In or tetravalent Sn in r²SCAN is often half the real one."], "values": {"r²SCAN_gap_without_the_coupling_eV": 0.76, "r²SCAN_gap_with_the_coupling_eV": 0.75, "valence_top_at": "zone-boundary point k = (0, 0, 0.5)", "conduction_bottom_at": "zone-boundary point k = (1, 0, 0)", "valence_spin_splitting_meV": 0, "valence_spin_splitting_coefficient_α_eV_Å": 0, "conduction_spin_splitting_meV": 0, "conduction_spin_splitting_coefficient_α_eV_Å": 0}, "structure": {"cell": {"a": 12.216, "b": 6.338, "c": 6.737, "beta": 120.95}, "sites": [["K", "2a", 0, 0, 0], ["K", "2b", 0, 0.5, 0], ["K", "4e", 0.25, 0.25, 0], ["Cd", "2c", 0, 0, 0.5], ["Pd", "2d", 0, 0.5, 0.5], ["Pd", "4f", 0.25, 0.25, 0.5], ["O", "4i", 0.2313, 0, 0.2936], ["O", "4i", 0.2454, 0, 0.6907], ["O", "8j", 0.0548, 0.2709, 0.357]], "relaxed_in": "r²SCAN", "starting_structure": "a calculated one from the Alexandria database"}, "ground_state": {"method": "r²SCAN", "program": "dft", "energy_above_hull_meV_per_atom": 37, "magnetic_order": "none"}, "notes_on_the_results": {"notes": ["Without the coupling, neither edge is a threefold level that lies clear of the other bands, so no split-off energy is given."]}, "run_times": {"this_property": ["r²SCAN+SOC single point with band energies (16 atoms, 72 k-points, with a search for the band edges over many further k-points): 43 s on 16 vCPUs (Intel Xeon)."]}}